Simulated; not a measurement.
{"formula": "Fe7C3", "space_group": "Pnma", "property": "the elastic constants, and the bulk, shear and Young's moduli, in HSE06+D3", "method": {"name": "small strains in HSE06, starting from the crystal as relaxed in HSE06+D3", "program": "dft", "run_in": "HSE06+D3", "by_quantity": ["elastic constant C₁₁, elastic constant C₁₂, elastic constant C₁₃, elastic constant C₃₃, elastic constant C₄₄, elastic constant C₆₆, isotropic Poisson's ratio, isotropic shear modulus, isotropic Young's modulus: HSE06+D3; perhaps far from converged in the k-mesh"], "in_general": "The crystal is relaxed in HSE06, with D3 dispersion if its ground state is in HSE06+D3 or has layers, chains or molecules, and strained slightly along each independent direction, in its magnetic order. Each cell's atoms are relaxed on a coarse k-mesh, and r²SCAN's change of stress on a fine one corrects for that, except in magnetic, correlated or nearly gapless insulators. The moduli are Hill's means at 0 K. The DFT code relaxes the crystal and each strained cell's atoms, and gives the stresses. Our own scripts combine them and fit the constants.", "caveats": ["A hybrid's shear constants of a metal may be far from converged on this k-mesh, and any instability may be the mesh's. In one test in PBE0, C₁₁ − C₁₂ ran from −29 to +86 GPa over five meshes.", "Those differ slightly, which adds to the error of any difference between the runs, and can by itself fail a check."]}, "caution": "Some of these results are doubtful; see the notes after them.", "values": {"bulk_modulus_in_HSE06+D3_in_GPa": 186, "shear_modulus_in_HSE06+D3_in_GPa": 76, "Young's_modulus_in_HSE06+D3_in_GPa": 201}, "structure": {"cell": {"a": 4.692, "b": 6.905, "c": 11.882}, "sites": [["Fe", "4c", 0.0551, 0.25, 0.1228], ["Fe", "4c", 0.2462, 0.25, 0.9142], ["Fe", "4c", 0.2186, 0.25, 0.7024], ["Fe", "8d", 0.0571, 0.0673, 0.3111], ["Fe", "8d", 0.2494, 0.57, 0.0229], ["C", "4c", 0.4511, 0.25, 0.0586], ["C", "8d", 0.0469, 0.0277, 0.8464]], "relaxed_in": "HSE06+D3", "starting_structure": "a calculated one from the Materials Project"}, "notes_on_the_results": {"notes": ["The DFT code strained the relaxed crystal in HSE06+D3. Its largest moment is 3.11 μB. Its stresses are corrected for a coarse k-mesh by runs of r²SCAN+rVV10. r²SCAN has next to no gap there, so that correction is rough. In our tests on six metals, a third fewer k-points along each axis of the coarse mesh moved the bulk modulus by up to 1% and the shear modulus by up to 17%. None of the six had moments, and a magnet's moduli may move more. HSE06 is poor for d metals. In a magnetic alloy or element, HSE06+D3 has several states of the d orbitals, and one of lower symmetry may lie below this one. In our tests in HSE06 one did in four of eight such metals, by 0.04 to 0.21 eV per atom.", "Elastic constants in GPa (atoms relaxed under strains of about 2%, x along a and y in the plane of a and b): C₁₁ = 287, C₁₂ = 117, C₁₃ = 106, C₂₂ = 303, C₂₃ = 153, C₃₃ = 337, C₄₄ = 37.7, C₅₅ = 107, C₆₆ = 81.1.", "A polycrystal, by Hill's mean: bulk modulus 186 GPa, shear modulus 76.3 GPa, Young's modulus 201 GPa, Poisson's ratio 0.32.", "A strain moves atoms by up to 0.07 Å, so a constant may depend on the strain's size.", "Held at HSE06+D3's lattice and not its own, and with its atoms relaxed, r²SCAN+rVV10 gives a bulk modulus of 172 GPa and a shear modulus of 71.7 GPa."], "on_the_method": {"caveats": ["The DFT code strained the relaxed crystal in HSE06+D3. Its largest moment is 3.11 μB. Its stresses are corrected for a coarse k-mesh by runs of r²SCAN+rVV10.", "r²SCAN has next to no gap there, so that correction is rough. In our tests on six metals, a third fewer k-points along each axis of the coarse mesh moved the bulk modulus by up to 1% and the shear modulus by up to 17%.", "None of the six had moments, and a magnet's moduli may move more. HSE06 is poor for d metals. In a magnetic alloy or element, HSE06+D3 has several states of the d orbitals, and one of lower symmetry may lie below this one. In our tests in HSE06 one did in four of eight such metals, by 0.04 to 0.21 eV per atom."]}}, "run_times": {"this_calculation": ["r²SCAN+rVV10 relaxation in a fixed cell for the elastic constants, 7 runs (40 atoms, 280 k-points, spin-polarised): from 31 min (7 steps) to 4.0 h (12 steps) on 16 vCPUs, summing to 12 h.", "HSE06+D3 relaxation in a fixed cell for the elastic constants, 7 runs (40 atoms, 18 k-points, spin-polarised): from 30 min (6 steps) to 2.5 h (13 steps) on 32 vCPUs (AMD EPYC), summing to 8.3 h.", "r²SCAN+rVV10 single point for the elastic constants, 7 runs (40 atoms, 18 k-points, spin-polarised): 29 to 47 s each on 16 vCPUs (AMD EPYC), summing to 4.0 min.", "r²SCAN+rVV10 single point for the elastic constants, 7 runs (40 atoms, 280 k-points, spin-polarised): 12 to 42 min each on 16 vCPUs, summing to 2.9 h.", "Together these used 507 vCPU-hours."]}}